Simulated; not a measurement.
{"formula": "Ag3Sn2Si3P6", "space_group": "I-43m", "property": "band gap under pressure", "method": {"name": "r²SCAN, from cells of slightly less and more volume with the shape and atoms relaxed, at 0 K", "program": "dft", "known_error": "In our tests of r²SCAN on nine mostly stiff crystals without moments, the gap's dE/d ln V was on average 1.0 eV from the measured one and its dE/dP 7 meV per GPa, though a soft crystal's error per GPa can be many times that."}, "notes": ["The slopes leave out spin–orbit coupling, which can change them."], "caution": "The crystal's structure or ground state is in some doubt; see the notes after the results.", "values": {"gap_slope_with_pressure_meV_per_GPa": -30.5, "gap_slope_with_log_volume_eV": 2.32, "least_direct_gap_slope_with_log_volume_eV": 2.6, "hydrostatic_bulk_modulus_GPa": 76.2}, "structure": {"cell": {"a": 10.407}, "sites": [["Ag", "12e", 0.1966, 0, 0], ["Sn", "8c", 0.2053, 0.2053, 0.2053], ["Si", "12d", 0.25, 0.5, 0], ["P", "24g", 0.1257, 0.1257, 0.6266]], "relaxed_in": "r²SCAN", "starting_structure": "a measured one from the Crystallography Open Database"}, "ground_state": {"method": "r²SCAN", "program": "dft", "energy_above_hull_meV_per_atom": 0, "band_gap_eV": 0.36, "band_gap_with_spin_orbit_eV": 0.35, "magnetic_order": "none"}, "notes_on_the_results": {"notes": ["With 1% less and more volume (steps of 0.01 in ln V), and the shape and atoms relaxed, the pressure changes by +0.78 and −0.74 GPa, which is a bulk modulus of 76.2 GPa.", "The r²SCAN gap changes by −23 meV when squeezed and by +23 meV when stretched, so dE/d ln V is 2.32 eV and dE/dP is −30.5 meV per GPa.", "The least direct gap changes by −26 meV when squeezed and by +26 meV when stretched, so its dE/d ln V is 2.60 eV and its dE/dP is −34.1 meV per GPa.", "The remaining notes are on the crystal's structure and ground state.", "In r²SCAN, a gap as narrow as this crystal's is often half the real one, or less."]}, "run_times": {"this_property": ["r²SCAN relaxation in a fixed cell, 3 runs (28 atoms, 4×4×4 k-mesh, 4 steps): 24 to 49 s each on 16 vCPUs (AMD EPYC), summing to 1.7 min.", "r²SCAN single point with band energies, 3 runs (28 atoms, 4×4×4 k-mesh, bands at 11 k-points): 13 to 15 s each on 16 vCPUs (AMD EPYC), summing to 41 s.", "Together these used 38 vCPU-minutes."]}}